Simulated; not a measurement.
{"property": "binding energies and charge levels of a defect pair", "host": "α-Al₂O₃", "formula": "Al2O3", "space_group": "R-3c", "defect": "Cl on a site of O next to F on a site of O", "symbol": "Cl_O–F_O", "method": "The defects' values and the gaps are calculated by DFT, and not measured. The main ones are the hybrid HSE06's, with PBE0's and r²SCAN's beside them where those were obtained. The program is the DFT code, a plane-wave PAW code, at 420 eV, with one mean-value k-point in each supercell. In every functional the cell is held at r²SCAN's lattice, and the host's sites and the distances between them are r²SCAN's. At each charge r²SCAN relaxed many starts in the small cell (sites, bonds made or broken, spins and random moves), and the best of those in the main cell. HSE06 then relaxed the best few at the charges that might be stable, with further starts where a carrier might settle on one atom. PBE0, whose gap is wider, relaxed HSE06's lowest states again. Charged cells have Kumagai and Oba's correction (Phys. Rev. B 89, 195205), by our own code, with the static permittivity. Band edges are the perfect crystal's in the same functional, a hybrid's from a coarse mesh plus r²SCAN's change to a fine one, and they aren't shifted to the measured gap. As a check of the size, r²SCAN's lowest structures were relaxed again in the large cell. There is no spin–orbit coupling, dispersion term or vibrational energy. Each run's spin is collinear and fixed. Open shells with no net spin were tried only on dangling bonds in a covalent crystal, or where some moments had turned over by themselves. Holes on separate anions were mostly tried only with parallel spins, so their net spin is undecided.", "known_error": "Against 60 measured levels of pairs, most of them in Si and none a deep one in an oxide, this method's HSE06 missed by 0.09 eV on average and by at most 0.42, so close levels or spins may be in the wrong order, and 14 of the 60 came out metastable or at or beyond a band's edge. Against 18 measured binding energies HSE06 missed by 0.21 eV on average and by at most 0.74, nearly always binding too strongly. Other functionals' values weren't checked against measurements. Levels in wide-gap oxides and nitrides are probably less sure, since they move with the share of exact exchange. The large cell moved about 95% of r²SCAN's levels and bindings by 0.09 eV or less, though it tends to move a layered host's further. Searching 61 defects again, with three times the random moves, found a lower state in HSE06 for 5 of them, by 0.2 to 0.5 eV, and at 7 of 183 stable charges.", "definitions": "The two parts are nearest neighbours of their kinds of site, and an interstitial lies beside its partner or on an atom beside it. A binding energy is the separate parts' energy less the pair's, so it's positive where they attract. At a fixed charge the parts share it in the cheapest way that their counted states allow, which may leave a hole (h⁺) or an electron (e⁻) to the crystal. At a given Fermi level each has its own stable charge, and electrons come and go at that level. A neutral defect is the lowest of its neutral state and its charged ones with their carriers given to the crystal, at the band's edge or self-trapped. Each charge has the lowest sites, shape and spin that were found for it, so a level may join states on unlike sites. Levels are thermodynamic. Stable charges, structures and unlabelled values are HSE06's. A level at or just beyond an edge is of a localised state, and may lie inside the real gap, above all where HSE06's is too narrow. Another functional's values are for the same charges, from its own valence band, and may lie outside its own gap. They're left out where no such state was obtained in it, or its lowest isn't counted. A state isn't counted if a carrier has over 30% of its weight spread on the far half of the atoms, so shallow, hydrogen-like levels are missing, and such a donor or acceptor shows as charged across the gap. Nor is one in which the host breaks down at an extreme charge, by joining its anions with more holes than the parts bring or by further atoms leaving their sites, though most that have a milder charge's shape do count, as do most pairs with v_O at +2. Such states weren't searched in full. A state's energy is its cell's less the perfect cell's, with its electrons exchanged at the valence band's top and no reservoir for its atoms. Its nearest atoms are in Å from its middle. An atom's moment is the spin in its share of the cell, which can be a neighbour's dangling bond's. A small v is a vacancy.", "notes_with_values_in_HSE06_unless_they_name_another_method": ["Some of these results are doubtful; see the notes after them."], "band_gap_eV": {"HSE06": 8.11, "PBE0": 8.86, "r2SCAN": 7.14}, "binding_energies": {"at_fixed_charge": [{"reaction": "Cl_O(+1) + F_O(+1) + h⁺ → Cl_O–F_O(+3)", "binding_eV": {"HSE06": 0.25}}, {"reaction": "Cl_O(+1) + F_O(+1) → Cl_O–F_O(+2)", "binding_eV": {"HSE06": -0.18, "PBE0": -0.18, "r2SCAN": -0.24, "r2SCAN_in_the_large_cell": -0.23}}, {"reaction": "Cl_O(+1) + F_O(-1) → Cl_O–F_O(0)", "binding_eV": {"HSE06": 1.25, "PBE0": 1.25, "r2SCAN": 1.27, "r2SCAN_in_the_large_cell": 1.28}}, {"reaction": "Cl_O(-1) + F_O(-1) → Cl_O–F_O(-2)", "binding_eV": {"HSE06": 1.65, "PBE0": 1.65, "r2SCAN": 1.69, "r2SCAN_in_the_large_cell": 1.72}}], "by_fermi_level_in_HSE06": [{"fermi_level": "the valence band's top", "reaction": "Cl_O(+1) + F_O(+1) → Cl_O–F_O(+3) + e⁻", "binding_eV": {"HSE06": 0.25}}, {"fermi_level": "mid-gap", "reaction": "Cl_O(+1) + F_O(+1) → Cl_O–F_O(+2)", "binding_eV": {"HSE06": -0.18}}, {"fermi_level": "the conduction band's bottom", "reaction": "Cl_O(-1) + F_O(-1) → Cl_O–F_O(-2)", "binding_eV": {"HSE06": 1.65}}], "between_neutral_defects_in_HSE06": {"binding_eV": {"HSE06": 2.36}, "with_their_carriers_in_the_crystal": ["Cl_O(+1)"]}, "further_apart_in_r2SCAN": {"charge": 2, "about": "Some pairings beyond nearest neighbours, on the nearest pair's kinds of site, each relaxed once at its spin, with no search. A negative energy means that it's bound more strongly.", "pairings": [{"sites_apart_Å": 3.79, "energy_above_the_nearest_pair_eV": {"r2SCAN": 0.41}}, {"sites_apart_Å": 3.79, "energy_above_the_nearest_pair_eV": {"r2SCAN": 0.54}}, {"sites_apart_Å": 3.96, "energy_above_the_nearest_pair_eV": {"r2SCAN": 0.08}}, {"sites_apart_Å": 4.34, "energy_above_the_nearest_pair_eV": {"r2SCAN": 0.16}}]}}, "stable_charges_in_HSE06": [3, 2, 0, -2], "charge_transition_levels": [{"transition": "(+3/+2)", "above_valence_band_eV": {"HSE06": 0.43, "r2SCAN": -0.22}, "below_conduction_band_in_HSE06_eV": 7.68}, {"transition": "(+2/0)", "above_valence_band_eV": {"HSE06": 6.81, "PBE0": 7.19, "r2SCAN": 6.03, "r2SCAN_in_the_large_cell": 6.03}, "below_conduction_band_in_HSE06_eV": 1.3}, {"transition": "(0/-2)", "above_valence_band_eV": {"HSE06": 7.59, "PBE0": 7.97, "r2SCAN": 6.87, "r2SCAN_in_the_large_cell": 6.85}, "below_conduction_band_in_HSE06_eV": 0.52}], "levels_of_metastable_charges_between": [{"transition": "(+2/+1)", "above_valence_band_eV": {"HSE06": 7.2, "r2SCAN": 6.34}, "below_conduction_band_in_HSE06_eV": 0.9}, {"transition": "(+1/0)", "above_valence_band_eV": {"HSE06": 6.42, "r2SCAN": 5.72}, "below_conduction_band_in_HSE06_eV": 1.69}, {"transition": "(0/-1)", "above_valence_band_eV": {"HSE06": 7.77, "r2SCAN": 6.96}, "below_conduction_band_in_HSE06_eV": 0.34}, {"transition": "(-1/-2)", "above_valence_band_eV": {"HSE06": 7.41, "r2SCAN": 6.79}, "below_conduction_band_in_HSE06_eV": 0.7}], "parts_alone": {"Cl_O": {"stable_charges_in_HSE06": [1, -1], "charge_transition_levels": [{"transition": "(+1/-1)", "above_valence_band_eV": {"HSE06": 7.79, "PBE0": 8.17, "r2SCAN": 7.09, "r2SCAN_in_the_large_cell": 7.08}, "below_conduction_band_in_HSE06_eV": 0.32}], "levels_of_metastable_charges_between": [{"transition": "(0/-1)", "above_valence_band_eV": {"HSE06": 7.27, "PBE0": 7.66, "r2SCAN": 6.64, "r2SCAN_in_the_large_cell": 6.63}, "below_conduction_band_in_HSE06_eV": 0.84}]}, "F_O": {"stable_charges_in_HSE06": [1, -1], "charge_transition_levels": [{"transition": "(+1/-1)", "above_valence_band_eV": {"HSE06": 7.52, "PBE0": 7.9, "r2SCAN": 6.78, "r2SCAN_in_the_large_cell": 6.79}, "below_conduction_band_in_HSE06_eV": 0.59}], "levels_of_metastable_charges_between": [{"transition": "(+1/0)", "above_valence_band_eV": {"HSE06": 8.04, "PBE0": 8.44, "r2SCAN": 7.26, "r2SCAN_in_the_large_cell": 7.25}, "below_conduction_band_in_HSE06_eV": 0.06}, {"transition": "(0/-1)", "above_valence_band_eV": {"HSE06": 7.0, "PBE0": 7.37, "r2SCAN": 6.31, "r2SCAN_in_the_large_cell": 6.32}, "below_conduction_band_in_HSE06_eV": 1.11}]}}, "states": [{"method": "HSE06", "charge": 3, "stable_for_fermi_levels_eV": [0.0, 0.43], "net_spin_μB": 1, "structure": "One Al lies between the sites, with 6 O at 1.80 to 2.08 Å. One F lies on a 4-fold site of O, with 3 Al at 1.84 to 2.30 Å. One Cl lies on a 4-fold site of O, with 3 Al at 2.18 to 2.23 Å, 1 F at 2.58 Å and 5 O at 2.59 to 2.77 Å. A 6-fold site of Al is empty, 1.52 Å from the Al, 2.18 Å from the F and 1.77 Å from the Cl. Its largest moments, in μB, are 0.75 on O.", "energy_eV": {"HSE06": -757.53}, "of_which_Kumagai_Oba_correction_eV": 1.613, "nearest_atoms": ["Al -0.28 -0.27 -1.79", "F 1.41 -0.31 1.13", "Cl -0.88 0.86 0.93", "O 0.49 -1.75 -1.12", "O 0.69 1.14 -1.19", "O -2.00 -0.19 -1.21", "Al 2.22 -1.74 1.96", "Al 2.15 1.13 0.15", "O -1.07 -1.55 -3.17", "O -0.96 1.07 -3.18", "O 1.26 -0.35 -3.18", "Al -2.86 1.11 0.07", "Al -0.17 2.65 2.01", "Al -0.28 -0.35 2.70", "O -1.00 -1.69 1.33", "Al -0.26 -0.28 -4.31", "O 2.87 -0.42 3.24"]}, {"method": "HSE06", "charge": 2, "stable_for_fermi_levels_eV": [0.43, 6.81], "net_spin_μB": 0, "structure": "One Al lies between the sites, with 6 O at 1.79 to 2.11 Å. One F lies on a 4-fold site of O, with 3 Al at 1.85 to 2.21 Å. One Cl lies on a 4-fold site of O, with 3 Al at 2.14 to 2.22 Å, 5 O at 2.61 to 2.72 Å and 1 F at 2.63 Å. A 6-fold site of Al is empty, 1.50 Å from the Al, 2.18 Å from the F and 1.83 Å from the Cl.", "energy_eV": {"HSE06": -757.103}, "of_which_Kumagai_Oba_correction_eV": 0.749, "nearest_atoms": ["Al -0.28 -0.31 -1.77", "F 1.41 -0.33 1.13", "Cl -0.88 0.94 0.91", "O 0.51 -1.78 -1.13", "O -2.00 -0.20 -1.22", "O 0.69 1.11 -1.20", "Al 2.22 -1.77 1.97", "Al 2.15 1.11 0.15", "O -1.07 -1.58 -3.16", "O -0.95 1.05 -3.19", "O 1.28 -0.38 -3.19", "Al -0.16 2.63 2.02", "Al -2.86 1.08 0.08", "O -0.97 -1.64 1.26", "Al -0.29 -0.46 2.54", "Al -0.25 -0.31 -4.31", "O 2.87 -0.45 3.23"], "next_state_found": {"method": "HSE06", "higher_by_eV": {"HSE06": 0.08}, "net_spin_μB": 0, "structure": "One F lies on a 4-fold site of O, with 4 Al at 1.89 to 2.35 Å. One Cl lies on a 4-fold site of O, with 4 Al at 2.15 to 2.29 Å, 7 O at 2.63 to 2.76 Å and 1 F at 2.69 Å. Those two atoms are 2.69 Å apart."}}, {"method": "HSE06", "charge": 1, "stable_for_fermi_levels_eV": null, "net_spin_μB": 1, "structure": "One F lies 0.59 Å from a 4-fold site of O, with 2 Al at 1.76 to 1.81 Å. One Cl lies on a 4-fold site of O, with 4 Al at 2.17 to 2.30 Å, 7 O at 2.66 to 2.79 Å and 1 F at 2.77 Å. Those two atoms are 2.77 Å apart. Its largest moments, in μB, are 0.24 on Al, 0.23 on Al and 0.15 on F.", "energy_eV": {"HSE06": -749.9}, "of_which_Kumagai_Oba_correction_eV": 0.249}, {"method": "HSE06", "charge": 0, "stable_for_fermi_levels_eV": [6.81, 7.59], "net_spin_μB": 0, "structure": "One Cl lies on a 4-fold site of O, with 4 Al at 2.18 to 2.34 Å, 7 O at 2.65 to 2.79 Å and 1 F at 2.67 Å. One F lies between the sites, with 2 Al at 1.75 to 1.88 Å and 2 O at 2.28 Å. A 4-fold site of O is empty, 2.77 Å from the Cl and 1.08 Å from the F. Those two atoms are 2.67 Å apart. Of the host's other atoms, these have drawn together: Al–Al from 3.50 to 2.63 Å. Of the host's other atoms, these have drawn apart: Al–O from 1.97 to 2.84 Å and Al–O from 1.97 to 2.80 Å.", "energy_eV": {"HSE06": -743.485}, "of_which_Kumagai_Oba_correction_eV": 0, "nearest_atoms": ["Cl 1.37 -1.12 -0.11", "F -0.35 0.87 0.34", "Al -0.83 -0.94 0.20", "Al 0.01 1.77 -1.11", "Al -2.47 0.18 -1.52", "Al -2.67 0.34 1.13", "Al 2.36 -2.72 -1.22", "Al 2.33 0.38 1.27", "O 0.81 0.21 2.20", "O 1.72 1.60 -0.30", "Al 2.37 0.35 -1.63", "O -1.81 1.76 1.98", "O -0.82 3.19 -0.26", "O -3.23 1.54 -0.20", "O -1.60 -1.05 1.88", "O -1.52 1.63 -2.35", "Al -0.10 1.64 2.80"], "next_state_found": {"method": "HSE06", "higher_by_eV": {"HSE06": 0.16}, "net_spin_μB": 0, "structure": "One F lies between the sites, with 2 Al at 1.68 to 1.90 Å. One Cl lies on a 4-fold site of O, with 4 Al at 2.17 to 2.30 Å and 7 O at 2.62 to 2.79 Å. A 4-fold site of O is empty, 1.03 Å from the F and 2.55 Å from the Cl. Those two atoms are 2.90 Å apart."}}, {"method": "HSE06", "charge": -1, "stable_for_fermi_levels_eV": null, "net_spin_μB": 1, "structure": "One Cl lies on a 4-fold site of O, with 4 Al at 2.20 to 2.42 Å, 1 F at 2.37 Å and 7 O at 2.69 to 2.85 Å. One Al lies between the sites, with 1 F at 1.80 Å, 2 O at 1.87 to 1.94 Å and 1 Cl at 2.42 Å. One F lies between the sites, with 3 Al at 1.80 to 2.03 Å and 2 O at 2.06 to 2.16 Å. A 6-fold site of Al is empty, 1.70 Å from the Cl, 1.00 Å from the Al and 2.17 Å from the F. A 4-fold site of O is empty, 2.69 Å from the Cl, 1.10 Å from the Al and 1.46 Å from the F. The two empty sites are 1.86 Å apart. Its largest moments, in μB, are 0.25 on Al, 0.25 on Al and 0.15 on Al.", "energy_eV": {"HSE06": -735.717}, "of_which_Kumagai_Oba_correction_eV": 0.072}, {"method": "HSE06", "charge": -2, "stable_for_fermi_levels_eV": [7.59, 8.11], "net_spin_μB": 0, "structure": "One Cl lies on a 4-fold site of O, with 4 Al at 2.19 to 2.49 Å, 1 F at 2.34 Å and 5 O at 2.69 to 2.71 Å. One Al lies 0.95 Å from a 4-fold site of O, with 1 F at 1.78 Å, 2 O at 1.94 to 2.07 Å, 2 Al at 2.31 to 2.44 Å and 1 Cl at 2.49 Å. One F lies between the sites, with 3 Al at 1.78 to 2.25 Å and 2 O at 2.09 to 2.17 Å. A 6-fold site of Al is empty, 1.71 Å from the Cl, 1.14 Å from the Al and 2.17 Å from the F.", "energy_eV": {"HSE06": -728.309}, "of_which_Kumagai_Oba_correction_eV": 0.482, "nearest_atoms": ["Cl 1.45 0.23 0.14", "Al -0.97 -0.34 0.37", "F -0.35 -0.20 -1.30", "Al -0.19 0.29 -3.00", "O -1.62 0.27 2.09", "O -1.19 1.68 -0.06", "O 1.03 -1.34 -2.37", "O -2.03 0.41 -2.54", "O 0.69 1.65 2.29", "Al 2.25 1.77 1.46", "Al 2.40 -1.35 -1.07", "Al -0.14 -2.43 -1.30", "O 0.69 -1.08 2.38", "Al -2.83 -1.04 -0.80", "Al 2.31 1.72 -1.42", "O 0.64 1.82 -2.22", "Al -0.01 -2.38 1.31", "Al -0.07 0.30 3.33"], "next_state_found": {"method": "HSE06", "higher_by_eV": {"HSE06": 0.19}, "net_spin_μB": 0, "structure": "One Cl lies on a 4-fold site of O, with 4 Al at 2.18 to 2.33 Å and 7 O at 2.68 to 2.79 Å. One F lies between the sites, with 2 Al at 1.70 to 1.85 Å. A 4-fold site of O is empty, 2.51 Å from the Cl and 1.11 Å from the F. Those two atoms are 2.91 Å apart. Of the host's other atoms, these have drawn together: Al–Al from 3.50 to 2.59 Å and Al–Al from 3.85 to 2.45 Å. Of the host's other atoms, these have drawn apart: O–Al from 1.97 to 2.64 Å, Al–O from 1.97 to 2.97 Å and Al–O from 1.97 to 2.85 Å."}}, {"method": "HSE06", "charge": -3, "stable_for_fermi_levels_eV": null, "net_spin_μB": 1, "structure": "One Cl lies on a 4-fold site of O, with 4 Al at 2.16 to 2.31 Å and 6 O at 2.68 to 2.77 Å. One F lies between the sites, with 2 Al at 1.68 to 1.92 Å. A 4-fold site of O is empty, 2.54 Å from the Cl and 1.17 Å from the F. Those two atoms are 2.93 Å apart. Of the host's other atoms, these have drawn together: Al–Al from 3.50 to 2.54 Å and Al–Al from 3.85 to 2.37 Å. Of the host's other atoms, these have drawn apart: Al–O from 1.97 to 2.57 Å, O–Al from 1.97 to 2.57 Å, O–Al from 1.97 to 2.85 Å, Al–O from 1.86 to 2.44 Å and Al–O from 1.97 to 2.92 Å, and 3 more pairs. Its largest moments, in μB, are 0.39 on Al and 0.12 on Al.", "energy_eV": {"HSE06": -719.38}, "of_which_Kumagai_Oba_correction_eV": 1.094}], "search": {"charges_tried": [-4, -3, -2, -1, 0, 1, 2, 3, 4], "r2SCAN_relaxations_in_the_small_cell": 522, "r2SCAN_relaxations_in_the_main_cell": 64, "HSE06_relaxations": 25}, "host_crystal": {"lattice": "relaxed in r²SCAN", "primitive_cell_Å": ["-4.7587 0.0000 0.0000", "2.3794 -4.1212 0.0000", "-2.3794 1.3737 4.3315"], "atoms_Å": ["Al -4.7587 0.0000 1.9243", "Al 0.0000 -2.7474 2.4072", "Al -2.3794 -1.3737 0.2415", "Al -2.3794 -1.3737 4.0901", "O -3.3008 0.0000 3.2487", "O -1.4579 -2.7474 1.0829", "O -3.1083 -2.8586 3.2487", "O -1.6504 0.1112 1.0829", "O -0.7289 -1.2626 3.2487", "O -4.0298 -1.4849 1.0829"], "static_permittivity_in_r2SCAN_xx_yy_zz": [9.3, 9.3, 11.3], "supercells": {"small": {"atoms": 80, "nearest_image_Å": 9.5}, "main": {"atoms": 190, "nearest_image_Å": 12.7, "matrix": [[-2, -3, -1], [0, 2, -1], [3, 0, -1]], "k_point": [0.23, -0.23, -0.25]}, "large": {"atoms": 380, "nearest_image_Å": 16.1}}}, "notes_on_the_results": {"notes_with_values_in_HSE06_unless_they_name_another_method": ["Cl_O–F_O(+3) wasn't searched in full, and its shape wasn't carried to further charges.", "Cl_O–F_O(+4) has a state in which atoms of the host have joined or left their sites, which isn't counted, whether the host or a guest holds the further holes. It would lie under the less positive charges for a Fermi level below 0.26 eV.", "Cl_O(-1) has more of the host's atoms off their sites than at +1, so its further carriers may be held by the rearranged host as much as by the defect."]}, "run_times": ["search of many r²SCAN relaxations, four at a time, in the small cell, 13 runs (80 atoms): 487 to 1,043 s each on 16 vCPUs (AMD EPYC).", "r²SCAN relaxation, in the main cell, 69 runs: 32 to 222 s each on 8 vCPUs (AMD EPYC, Intel Xeon).", "HSE06 band edges, in the primitive cell (10 atoms): 9 s on 32 vCPUs (AMD EPYC).", "r²SCAN band edges, in the primitive cell, 2 runs (10 atoms): 8 to 29 s each on 32 vCPUs (AMD EPYC).", "HSE06 relaxation, in the main cell, 26 runs: 5 to 15 s each on one H100.", "r²SCAN relaxation, in the large cell: 32 s on 32 vCPUs (AMD EPYC).", "r²SCAN relaxation, in the large cell, 3 runs: 6 to 7 s each on one H100.", "PBE0 relaxation, in the main cell, 4 runs: 5 to 6 s each on one H100.", "PBE0 band edges, in the primitive cell (10 atoms): 10 s on 32 vCPUs (AMD EPYC)."]}